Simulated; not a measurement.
{"property": "XPS core-level shifts at a defect", "host": "hexagonal La₂O₃", "formula": "La2O3", "space_group": "P-3m1", "defect": "F on a site of O next to Ge on a site of La", "symbol": "F_O–Ge_La(+2)", "charge": 2, "series": ["Core-level shifts of Ge in hexagonal La₂O₃", "Core-level shifts of F in hexagonal La₂O₃", "Core-level shifts of the host's atoms around a guest on a site of O next to Ge on a site of La in hexagonal La₂O₃"], "method": "Every value is calculated by DFT, and not measured, in the plane-wave PAW program VASP 6.6.1. The cell has 120 sites, on a lattice from r²SCAN in our DFT code, with one mean-value k-point, a cutoff of 410 eV, a finer grid for the density than usual and the PAW files F, Ge_d_GW, La and O. The start is the lowest state of this charge in an earlier search of many sites, shapes and spins, in r²SCAN and HSE06. Its relaxation is in the meta-GGA r²SCAN, as a closed shell. That state's bonds, charges and core levels are used to choose at most three atoms, within 5.5 Å of the defect. On that structure, r²SCAN, the screened hybrid HSE06 and the GGA PBEsol give each one's binding energy as the difference of two total energies (ΔSCF), without and with a whole core hole. Its electron leaves the cell, the valence electrons relax, and the atoms and the other core electrons are held. The hole has no spin, and there is no spin–orbit coupling. Such an energy holds a constant of the PAW file, so only its shift is given, from a reference in the same supercell. Our own code aligns each cell with the perfect one by its far atoms' core levels, and takes out the potential of a charged defect's images, as Kumagai and Oba's point charges (Phys. Rev. B 89, 195205) in the crystal's calculated static permittivity. Bader charges are from critic2, with the smooth valence density summed in the whole density's basins, so they can differ from all-electron ones. The warm-ups start from neutral atoms' density, which in a charged cell draws a harmless warning from VASP's mixer (BRMIX).", "definitions": "A positive shift is to a higher binding energy. It's that between two peaks of one sample, with one Fermi level, in the limit of few defects. A defect that moves the Fermi level also moves all the peaks together, which isn't counted. A charged defect's own potential is counted, with no screening by free carriers or by a nearby defect of the other sign. The initial-state part is from the Kohn–Sham core level in the ground state, and the screening part is the rest, which is negative where the electrons screen the hole better than at the reference. The final state is the one that an SCF with a closed shell reached, and there are no satellites, widths or intensities. Few atoms lie beside a dilute defect, so a shift doesn't show that its peak could be seen. A small v is a vacancy.", "lab_check": "This method missed its lab check, whose mark was a mean miss of 25%. On 36 shifts of a host's atom with one or two known bonds changed, r²SCAN's mean miss was 0.63 eV, or 56% of the measured shifts' mean size (59% in HSE06 and 52% in PBEsol). Of the 34 that were measured at 0.3 eV or more, it gave 33 the right sign and 1 almost no shift, but it gave the smaller shift of Si–H in silicon the wrong sign. All are lines of O, C, Si, Ge or As, so no metal's line was checked, and none was measured at a lone defect in a bulk crystal. They are of the same bond at a surface, at an interface or in a film, where its strain, screening and charge differ. Our shift was too large in 13 of the 14 where our defect was charged (mostly O–H), and too small in 15 of the 22 where it was neutral. On 6 shifts between two forms of a guest, mostly in heavily doped or implanted samples, r²SCAN's mean miss was 2.55 eV (89%), with every sign right. Most of that miss is from two shifts in SiO₂ between forms of opposite charge, which it made about 2.5 times too large.", "known_error": "In our tests in r²SCAN, a cell about twice as large moved 35 shifts at 16 charged defects by a mean 0.02 eV (1.5% of their mean size) and at most 0.08, and 12 shifts at 6 neutral ones by a mean 0.04 eV (6%) and at most 0.15, at a deep defect in silicon. A cutoff of 600 eV with harder PAW files for the light elements moved 20 shifts by a mean 0.01 eV (0.7%). Like atoms' core levels in the perfect cells differ by up to 0.04 eV, and mostly by under 0.01, so a shift of under 0.1 eV means little. Searching 61 defects again, with three times the random moves, found a lower state at 7 of their 183 stable charges (4%).", "lines": [{"line": "Ge 2p", "atom": "Ge1", "which": "the defect's own Ge", "neighbours_in_r²SCAN": "4 O at 1.78 to 1.81 Å", "Bader_charge_in_r²SCAN_e": 2.37, "against": "the line of Ge_La(+1) in the same crystal", "shift_eV": {"r²SCAN": 0.07, "HSE06": 0.07, "PBEsol": 0.07}, "agreement_between_methods": "The three methods agree that it's within 0.1 eV of zero. They span 0.00 eV.", "parts_in_r²SCAN_eV": {"initial_state": 0.06, "screening": 0.01}, "alignment_and_images_included_in_r²SCAN_eV": 0.12, "reference_sites_in_r²SCAN": [{"neighbours": "4 O at 1.77 to 1.82 Å", "Bader_charge_e": 2.36}]}, {"line": "F 1s", "atom": "F2", "which": "the defect's own F", "neighbours_in_r²SCAN": "5 La at 2.54 to 2.88 Å and 6 O at 2.94 to 3.22 Å", "Bader_charge_in_r²SCAN_e": -0.85, "against": "the line of F_O(+1) in the same crystal", "shift_eV": {"r²SCAN": -0.29, "HSE06": -0.29, "PBEsol": -0.25}, "agreement_between_methods": "The three methods agree on the sign. They span 0.04 eV, or 14% of their mean size.", "parts_in_r²SCAN_eV": {"initial_state": -0.33, "screening": 0.04}, "alignment_and_images_included_in_r²SCAN_eV": -0.05, "reference_sites_in_r²SCAN": [{"neighbours": "6 La at 2.81 to 2.82 Å and 6 O at 3.07 to 3.08 Å", "Bader_charge_e": -0.86}]}, {"line": "O 1s", "atom": "O4", "which": "the O whose bonds the defect changes most, or one of several such, which is on or near a site of its own, 1.8 Å from the nearest part of the defect", "neighbours_in_r²SCAN": "1 Ge at 1.78 Å and 3 La at 2.59 to 2.87 Å", "Bader_charge_in_r²SCAN_e": -1.34, "against": "the line of O on the same kind of site in the perfect crystal", "shift_eV": {"r²SCAN": 1.41, "HSE06": 1.45, "PBEsol": 1.28}, "shift_from_the_mean_line_of_all_its_sites_eV": {"r²SCAN": 1.54, "HSE06": 1.58, "PBEsol": 1.41}, "agreement_between_methods": "The three methods agree on the sign. They span 0.17 eV, or 12% of their mean size.", "parts_in_r²SCAN_eV": {"initial_state": 1.16, "screening": 0.25}, "alignment_and_images_included_in_r²SCAN_eV": 0.08, "reference_sites_in_r²SCAN": [{"share": 0.33, "neighbours": "6 La at 2.73 Å", "Bader_charge_e": -1.44, "shift_from_the_mean_eV": -0.27}, {"is_this_atom's": true, "share": 0.67, "neighbours": "4 La at 2.37 to 2.45 Å", "Bader_charge_e": -1.37, "shift_from_the_mean_eV": 0.13}]}], "structure_in_r²SCAN": {"shape": "One Ge lies 0.75 Å from a 7-fold site of La, with 4 O at 1.78 to 1.81 Å. One F lies on a 6-fold site of O, with 5 La at 2.54 to 2.88 Å and 6 O at 2.94 to 3.22 Å. Those two atoms are 3.44 Å apart. The site of O that holds F is of kind 1 of 2, which has 6 La at 2.73 Å in the perfect crystal.", "largest_force_eV_per_Å": 0.03, "triplet_above_the_closed_shell_at_this_structure_and_k_point_eV": 4.18, "nearest_and_most_shifted_atoms": {"columns": "atom, x, y and z (Å from the defect's middle), Bader charge (e), and initial-state shift (eV; F 1s, Ge 2p, La 3d and O 1s) from its own site in the perfect crystal, or for one of the defect's own atoms from its reference", "rows": ["Ge1 0.001 -1.262 -1.168 +2.37 +0.06", "F2 -0.001 1.262 1.169 -0.85 -0.33", "O3 0.000 -3.014 -0.878 -1.34 +1.15", "O4 -1.504 -0.364 -0.874 -1.34 +1.16", "O5 1.506 -0.363 -0.873 -1.34 +1.16", "O6 0.001 -1.271 -2.979 -1.38 +1.05", "La7 0.000 3.333 2.632 +2.12 +0.18", "La8 -1.978 2.138 -0.423 +2.13 +0.48", "La9 1.978 2.138 -0.423 +2.13 +0.47", "La10 -2.024 -0.236 2.574 +2.12 +0.28", "La11 2.024 -0.236 2.573 +2.12 +0.28", "O12 1.939 2.073 3.223 -1.37 +0.14", "O13 -1.940 2.074 3.226 -1.37 +0.14", "O14 0.000 3.251 -1.082 -1.36 +0.22", "O15 0.000 -1.258 3.168 -1.37 +0.17", "La16 2.017 -0.117 -3.687 +2.10 +0.29", "La17 -1.976 -4.616 -0.379 +2.12 +0.37", "La18 1.977 -4.616 -0.379 +2.12 +0.37"]}, "references": {"F_O(+1)": "One F lies on a 6-fold site of O, with 6 La at 2.81 to 2.82 Å and 6 O at 3.07 to 3.08 Å. The site of O that holds F is of kind 1 of 2, which has 6 La at 2.73 Å in the perfect crystal.", "Ge_La(+1)": "One Ge lies 0.79 Å from a 7-fold site of La, with 4 O at 1.77 to 1.82 Å."}, "primitive_cell_Å": ["3.9352 0.0000 0.0000", "-1.9676 3.4080 0.0000", "0.0000 0.0000 6.1270"], "supercell_matrix": [[2, 4, 0], [2, -2, 0], [-1, -2, -2]], "nearest_image_Å": 13.6}, "run_times": ["r²SCAN relaxation in VASP, with core levels and a triplet's single point, 3 runs (120 atoms): 2,466 to 3,486 s each on 16 vCPUs (AMD EPYC).", "r²SCAN relaxation of the perfect cell in VASP, with core levels (120 atoms): 924 s on 16 vCPUs (AMD EPYC).", "r²SCAN single point in VASP, for Bader charges, with no result: 3,294 s on 16 vCPUs (AMD EPYC).", "r²SCAN single point in VASP, and its Bader charges in critic2 (120 atoms): 334 s on 32 vCPUs (AMD EPYC).", "r²SCAN single point in VASP, and its Bader charges in critic2, 3 runs (120 atoms): 813 to 2,421 s each on 16 vCPUs (AMD EPYC, Intel Xeon).", "r²SCAN single points without a core hole and with each, in VASP, from a semilocal warm-up, 4 runs (120 atoms): 1,493 to 2,594 s each on 16 vCPUs (AMD EPYC, Intel Xeon).", "HSE06 single point without a core hole, in VASP, from a semilocal warm-up, 4 runs (120 atoms): 1,653 to 2,018 s each on 16 vCPUs (AMD EPYC).", "HSE06 single point with a core hole, in VASP, from a semilocal warm-up, 7 runs (120 atoms): 1,235 to 1,973 s each on 16 vCPUs (AMD EPYC, Intel Xeon).", "PBEsol single points without a core hole and with each, in VASP, from a semilocal warm-up, 4 runs (120 atoms): 292 to 1,022 s each on 16 vCPUs (AMD EPYC, Intel Xeon).", "PBEsol single point without a core hole, in VASP, from a semilocal warm-up (120 atoms): 240 s on 16 vCPUs (AMD EPYC)."]}